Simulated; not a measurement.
{"formula": "RbNi2S3", "space_group": "R-3m", "property": "spin–orbit splittings at the band edges", "method": {"name": "r²SCAN with spin–orbit coupling", "program": "dft", "known_error": "In our tests on 11 semiconductors with no atom heavier than tellurium, r²SCAN's split-off energies were typically 5% under the measured ones (in Carrier and Wei, arXiv:cond-mat/0403409), while its gaps are usually too narrow, and its spin splittings have had only one test against measurement (Sakano et al., arXiv:1205.3005)."}, "notes": ["The bands, and so the gap, were made self-consistent with spin–orbit coupling, with no atom moved.", "The crystal has an inversion, which with time reversal keeps every level twofold, so no band's spins are split.", "Coordinates of k are in the reciprocal axes of the conventional cell."], "structure": {"cell": {"a": 6.617, "c": 20.251}, "sites": [["Rb", "6c", 0, 0, 0.1943], ["Ni", "3a", 0, 0, 0], ["Ni", "9e", 0.5, 0, 0], ["S", "18h", 0.1621, 0.8379, 0.6111]], "relaxed_in": "r²SCAN", "starting_structure": "a calculated one, made by putting other elements into a structure from the Materials Project or the Crystallography Open Database and relaxing it with the learned potential PET-OMat"}, "values": {"r²SCAN_gap_without_the_coupling_eV": 0.74, "r²SCAN_gap_with_the_coupling_eV": 0.69, "valence_top_at": "Γ", "conduction_bottom_at": "zone-boundary point k = (0, 0.5, 1)", "valence_spin_splitting_meV": 0, "valence_spin_splitting_coefficient_α_eV_Å": 0, "conduction_spin_splitting_meV": 0, "conduction_spin_splitting_coefficient_α_eV_Å": 0}, "ground_state": {"method": "r²SCAN", "program": "dft", "energy_above_hull_meV_per_atom": 13, "magnetic_order": "none"}, "notes_on_the_results": {"notes": ["Without the coupling, neither edge is a threefold level that lies clear of the other bands, so no split-off energy is given.", "The remaining notes are on the crystal's structure and ground state.", "At its size, the gap in r²SCAN is typically 20 to 40% too narrow, by our tests, and can be under half the real one."]}, "run_times": {"this_property": ["r²SCAN+SOC single point with band energies (12 atoms, 4×4×4 k-mesh, with a search for the band edges over many further k-points): 12 s on 16 vCPUs (Intel Xeon)."]}}